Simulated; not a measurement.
{"formula": "NaLi2MnBr6", "space_group": "P1", "property": "effective masses", "method": {"name": "r²SCAN+U+rVV10 without spin–orbit coupling or phonons, as the bare bands' conductivity masses, averaged over each edge's carriers at 300 K", "program": "The DFT code and BoltzTraP2 26.3.1"}, "notes": ["A carrier's mass is the harmonic mean over directions.", "The distance to the next band is the least at one k-point, among the states within 0.1 eV of the edge.", "A density-of-states mass is that of one band with both spins which would hold as many carriers.", "The moments are held in their order, which a real crystal may have lost at 300 K. Another order, even of nearly the same energy, can halve or double a heavy mass.", "These masses can depend strongly on the U, and with the same U two codes differed by a quarter in one of our tests. Real carriers in such a crystal may hop as small polarons, which are left out.", "Coordinates of k are in the reciprocal axes of the conventional cell.", "The remaining notes are on the crystal's structure and ground state.", "In our tests on five chlorides and bromides, the gap in r²SCAN with a U was up to 1.5 eV too narrow.", "r²SCAN+U+rVV10 can choose the wrong magnetic order, or give one to a crystal that really has none."], "caution": "Some of these results are doubtful; see the notes after them.", "structure": {"cell": {"a": 6.678, "b": 6.672, "c": 7.245, "alpha": 66.06, "beta": 62.97, "gamma": 62.96}, "sites": [["Na", "1a", 0, 0, 0], ["Li", "1a", 0.3011, 0.2827, 0.0949], ["Li", "1a", 0.8281, 0.8183, 0.5647], ["Mn", "1a", 0.4889, 0.4931, 0.5319], ["Br", "1a", 0.0949, 0.434, 0.7759], ["Br", "1a", 0.228, 0.8906, 0.3028], ["Br", "1a", 0.4363, 0.6972, 0.7824], ["Br", "1a", 0.5633, 0.2486, 0.3074], ["Br", "1a", 0.6902, 0.0933, 0.7952], ["Br", "1a", 0.8735, 0.5756, 0.3071]], "relaxed_in": "r²SCAN+U+rVV10 (U = 1.7 eV on Mn)", "starting_structure": "a calculated one from the Alexandria database"}, "values": {"electron_mass_mₑ": 2.8, "electron_masses_by_direction_mₑ": {"at 4° from [110]": 1.2, "at 12° from [10−1]": 3.9, "at 26° from [1−11]": 32}, "electron_density_of_states_mass_mₑ": 2.9, "effective_density_of_conduction_states_at_300_K_per_cm3": 1.2e+20, "conduction_bottom_at": "zone-boundary point k = (0.5, 0, 0)", "distance_to_the_next_conduction_band_of_its_spin_eV": "over 5", "distance_to_the_conduction_bottom_of_the_other_spin_eV": 2.99, "hole_mass_mₑ": 5.0, "hole_masses_by_direction_mₑ": {"at 20° from the normal to the ac plane": 2.9, "at 19° from [1−1−1]": 6.2, "at 9° from a": 11}, "hole_density_of_states_mass_mₑ": 5.1, "effective_density_of_valence_states_at_300_K_per_cm3": 2.9e+20, "valence_top_at": "Γ", "distance_to_the_next_valence_band_of_its_spin_eV": 0.18, "distance_to_the_valence_top_of_the_other_spin_eV": 0.25}, "ground_state": {"method": "r²SCAN+U+rVV10", "program": "dft", "energy_above_hull_meV_per_atom": 64, "magnetic_order": "ferromagnetic", "kind_of_order_is_decided_in_this_method": false}, "notes_on_the_results": {"notes": ["Electrons, whose edge lies at the zone-boundary point k = (0.5, 0, 0): 1.25 mₑ at 4° from [110], 3.86 at 12° from [10−1] and 31.7 at 26° from [1−11], with a harmonic mean of 2.76. Their density-of-states mass, that of one band with both spins which would hold as many carriers as all their valleys do, is 2.88 mₑ. At the edge's own wavevector, the next band of its spin lies 5.63 eV higher. Among the states within 0.1 eV of the edge, that vertical distance falls to about 5.28 eV. The other spin's edge lies about 2.99 eV higher.", "The gap of these bands, 0.33 eV, is well under HSE06's, 1.10, so their edges may be other states than the real ones, or have other shapes.", "The real crystal may be a metal, without these band edges.", "The remaining notes are on the crystal's structure and ground state.", "The magnetic order is undecided, since the lowest states are too close to rank with confidence.", "The gap depends on the order: in r²SCAN+U+rVV10 and on the same k-points, another state, with opposed spins and no net moment, has a gap that is 0.13 eV wider."], "on_the_method": {"known_error": "We have no test on magnets or on bands as narrow as its holes', whose masses depend strongly on the functional and the U, and whose real carriers often hop as small polarons."}}, "run_times": {"this_property": ["r²SCAN+U+rVV10 single point with band energies, 6 runs (10 atoms, 192 k-points, spin-polarised): from 26 s (bands at 1 k-point) to 1.9 min (bands at 320 k-points) on 16 vCPUs (Intel Xeon), summing to 7.0 min.", "BoltzTraP2, band interpolation and Boltzmann transport (10 atoms, 10 bands, 644 irreducible k-points): 15 s on 4 vCPUs (AMD EPYC).", "Together these used 1.9 vCPU-hours."]}}